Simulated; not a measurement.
{"formula": "Bi12SiO20", "space_group": "I23", "property": "the elastic constants, and the bulk, shear and Young's moduli", "method": {"name": "small strains, starting from the crystal as relaxed in r²SCAN", "program": "our DFT code", "run_in": "r²SCAN", "as_run": ["Our DFT code strained the relaxed crystal, in r²SCAN."], "in_general": "The cell is strained slightly along each independent direction, its atoms are relaxed, and the elastic constants are read from the stresses, in the ground state's own method and magnetic order. The moduli are Hill's means for a dense polycrystal at 0 K. They say how a perfect crystal gives at first, and nothing of when it yields or breaks. Our DFT code, VASP or ABINIT gives the forces and stresses, and our own scripts fit the constants to them. Outside our DFT code they also relax the atoms, and they correct VASP's stress for its cutoff."}, "notes": ["Our DFT code strained the relaxed crystal, in r²SCAN."], "structure": {"cell": {"a": 10.147}, "sites": [["Bi", "24f", 0.0162, 0.1759, 0.3178], ["Si", "2a", 0, 0, 0], ["O", "8c", 0.1972, 0.1972, 0.1972], ["O", "8c", 0.4061, 0.4061, 0.4061], ["O", "24f", 0.0136, 0.3667, 0.7503]], "relaxed_in": "r²SCAN", "starting_structure": "a measured one from the Crystallography Open Database"}, "values": {"bulk_modulus_in_GPa": 64, "shear_modulus_in_GPa": 31, "Young's_modulus_in_GPa": 80}, "notes_on_the_results": {"notes": ["Elastic constants in GPa (atoms relaxed under strains of about 1%): C₁₁ = 129, C₁₂ = 30.6, C₄₄ = 22.6.", "A polycrystal, by Hill's mean: bulk modulus 63.5 GPa, shear modulus 31.1 GPa, Young's modulus 80.2 GPa, Poisson's ratio 0.29."]}, "run_times": {"this_calculation": ["Our DFT code, r²SCAN relaxation in a fixed cell for the elastic constants, 3 runs (33 atoms, 32 k-points): from 17 s (1 step) to 5.6 min (8 steps) on 16 vCPUs (Intel Xeon), summing to 10 min."]}}